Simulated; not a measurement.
{"formula": "C16H18NPS2", "space_group": "P-1", "property": "orbital make-up of the electronic states", "method": {"name": "r²SCAN+rVV10, with Löwdin's projections of the states", "program": "our DFT code", "known_error": "In our tests on 61 crystals, our DFT code and VASP agreed within 0.05 eV on a centre and 1 point on a share nine times in ten, but another choice of orbitals often changes a share by 10 to 60% of itself, and typically moves a centre by 0.1 eV, or by 0.3 for an early metal's d and 0.7 for a metal's p."}, "notes": ["Our DFT code projects the states on free atoms' orbitals, made orthogonal by Löwdin's method, and our own script averages over energy, so counts and shares are approximate.", "A shell's centre is the mean energy of the middle 80% of its filled states, over all its element's atoms, and its marks are the means around their 10% and 90% points. Its count includes its share of the bonds, so a formally empty shell has one too.", "Energies are from the valence-band top, and states are counted down to −12 eV. A shell may have gaps between its marks, so its centre is a mean and needn't be a level. Weight in a distant band can pull a mark far out, and the centre too.", "The shares of the highest filled and the lowest empty state are means over any states that are degenerate with them. Those within 0.3 eV can differ, since a flatter band nearby can outweigh that state.", "The rest of the states lies in shells that aren't named, such as most elements' outer s, or in no orbital, as between the atoms.", "The remaining notes are on the crystal's structure and ground state.", "In a crystal of molecules, the gap in r²SCAN+rVV10 was typically 35 to 45% narrower than by G₀W₀ in our tests."], "caution": "Some of these results are doubtful; see the notes after them.", "structure": {"cell": {"a": 8.564, "b": 9.007, "c": 11.511, "alpha": 87.79, "beta": 78.54, "gamma": 63.53}, "sites": [["C", "2i", 0.0038, 0.2758, 0.4177], ["C", "2i", 0.0205, 0.6737, 0.4535], ["C", "2i", 0.158, 0.1041, 0.3813], ["C", "2i", 0.1816, 0.5581, 0.1397], ["C", "2i", 0.1916, 0.7083, 0.134], ["C", "2i", 0.211, 0.7114, 0.7031], ["C", "2i", 0.2637, 0.2157, 0.8947], ["C", "2i", 0.2745, 0.2118, 0.7726], ["C", "2i", 0.2984, 0.0713, 0.9554], ["C", "2i", 0.3028, 0.4239, 0.1891], ["C", "2i", 0.3237, 0.7237, 0.1782], ["C", "2i", 0.325, 0.0631, 0.7103], ["C", "2i", 0.346, 0.9225, 0.8943], ["C", "2i", 0.3617, 0.9181, 0.7711], ["C", "2i", 0.4355, 0.4396, 0.2336], ["C", "2i", 0.4445, 0.5905, 0.2289], ["H", "2i", 0.0264, 0.3663, 0.3593], ["H", "2i", 0.0408, 0.7647, 0.3948], ["H", "2i", 0.0991, 0.3323, 0.5599], ["H", "2i", 0.0783, 0.5452, 0.1065], ["H", "2i", 0.0966, 0.8125, 0.0949], ["H", "2i", 0.1346, 0.5526, 0.4286], ["H", "2i", 0.1381, 0.0111, 0.4378], ["H", "2i", 0.1694, 0.0695, 0.2892], ["H", "2i", 0.2532, 0.7207, 0.5274], ["H", "2i", 0.2284, 0.3316, 0.9422], ["H", "2i", 0.2823, 0.1035, 0.3915], ["H", "2i", 0.2428, 0.3253, 0.7259], ["H", "2i", 0.2882, 0.0751, 0.0507], ["H", "2i", 0.2927, 0.3078, 0.1935], ["H", "2i", 0.3341, 0.8395, 0.1737], ["H", "2i", 0.339, 0.0584, 0.6146], ["H", "2i", 0.3723, 0.8103, 0.9416], ["H", "2i", 0.4546, 0.3957, 0.7356], ["P", "2i", 0.4246, 0.7271, 0.6877], ["N", "2i", 0.1626, 0.7202, 0.6003], ["S", "2i", 0.1018, 0.6982, 0.836], ["S", "2i", 0.4698, 0.2748, 0.4806]], "relaxed_in": "r²SCAN+rVV10", "starting_structure": "a measured one from the Crystallography Open Database"}, "values": {"filled_shells": {"C 2p": {"electrons_per_atom": 2.9, "centre_eV": -5.0, "lower_mark_eV": -9.5, "upper_mark_eV": -1.6}, "H 1s": {"electrons_per_atom": 0.7, "centre_eV": -5.72, "lower_mark_eV": -10.0, "upper_mark_eV": -3.3}, "P 3p": {"electrons_per_atom": 2.3, "centre_eV": -5.84, "lower_mark_eV": -10.8, "upper_mark_eV": -2.9}, "N 2p": {"electrons_per_atom": 3.6, "centre_eV": -6.44, "lower_mark_eV": -10.5, "upper_mark_eV": -1.0}, "S 3p": {"electrons_per_atom": 4.5, "centre_eV": -1.51, "lower_mark_eV": -4.9, "upper_mark_eV": -0.1}}, "shares_within_0.3_eV_of_the_valence_band_top_percent": {"S 3p": 87, "C 2p": 6, "N 2p": 2, "P 3p": 1, "the rest": 3}, "shares_within_0.3_eV_of_the_conduction_band_bottom_percent": {"C 2p": 53, "S 3p": 17, "N 2p": 15, "P 3p": 3, "H 1s": 2, "the rest": 10}, "shares_of_the_highest_filled_state_percent": {"S 3p": 85, "C 2p": 9, "N 2p": 2, "P 3p": 1, "the rest": 3}, "shares_of_the_lowest_empty_state_percent": {"C 2p": 55, "S 3p": 16, "N 2p": 13, "P 3p": 4, "H 1s": 2, "the rest": 11}}, "ground_state": {"method": "r²SCAN+rVV10", "program": "our DFT code", "energy_above_hull_meV_per_atom": 148, "magnetic_order": "none"}, "notes_on_the_results": {"notes": ["What a shell has below the lowest energy that is counted, as in the 2s bands of N, O and F, is left out, so its count can be short. That limit may run through a band here, so the marks and centres of H 1s, P 3p and N 2p may depend on it."]}, "run_times": {"this_property": ["Our DFT code, r²SCAN+rVV10 single point with density of states (76 atoms, 36 k-points, 280-point k-mesh for the density of states): 2.9 min on 16 vCPUs (AMD EPYC)."]}}